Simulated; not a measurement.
{"formula": "SrYb4Si5O17", "space_group": "P2_1/m", "property": "relaxed structure and formation energy", "method": {"name": "r²SCAN", "program": "our DFT code", "known_error": "On oxides and halides in our tests, it missed measured formation enthalpies by 0.07 eV per atom and volumes by 1% on average. Its competing phases and elements may have used any of our builds. Put on one zero, their energies agreed within 0.13 meV per atom in nine of ten, but about one magnetic run in fifty ended in another state."}, "notes": ["A learned potential took the relaxation's first steps, and DFT finished it. No distortion of lower symmetry was looked for, except any that an order of spins or orbitals brings, so the crystal may be unstable against one.", "The values with spin–orbit coupling rest on a further run, with no atom moved and the spins started along c. All the others leave it out. In our tests on six compounds, our DFT code and VASP differed by 0.01 eV per atom on average in the coupling's effect on the formation energy.", "The hull is built from a list of measured and predicted phases of these elements, in the same method. Most of those were relaxed by a learned potential and then loosely by DFT, which in a few left the potential's cell as it was.", "A label such as Yb1 counts that element's sites, in the structure's order.", "The formation energy is relative to fcc Sr (ferromagnetic in r²SCAN, unlike the real metal; the moments lower that metal by about 8 meV per Sr atom), fcc Yb, diamond Si and O₂ molecules.", "Our list of phases has no other structure of this formula, so none was compared.", "r²SCAN binds trivalent Yb too weakly, by about 0.6 eV for each Yb atom beyond its usual error, and divalent YbCl₂ by 0.4, in our tests against measurement. It also puts Yb's filled 4f levels too high, which narrows the gap of a compound of divalent Yb or closes it.", "Beside the open 4f shell of trivalent Ce, Eu or Yb, the gap in r²SCAN usually opens at the 4f levels, and was 4 to 8 times too narrow in our tests on five oxides.", "With spin–orbit coupling a gap in r²SCAN is usually too narrow, so it needn't be nearer the real one than the gap without.", "r²SCAN can choose the wrong magnetic order, or give one to a crystal that really has none."], "caution": "Some of these results are doubtful; see the notes after them.", "values": {"formation_energy_eV_per_atom": -3.289, "energy_above_hull_meV_per_atom": 1, "cohesive_energy_eV_per_atom": 6.31, "band_gap_eV": 0.92, "gap_is_direct": false, "least_direct_gap_eV": 0.93, "density_g_per_cm3": 5.7, "volume_Å3_per_atom": 12.86, "magnetic_order": "antiferromagnetic", "kind_of_order_is_decided_in_this_method": false, "net_moment_μB_per_formula_unit": 0.0, "formation_energy_with_spin_orbit_eV_per_atom": -3.308, "band_gap_with_spin_orbit_eV": 0.77, "dimensions_of_bonding": 3, "is_polar": false, "nearest_neighbours_Å": {"Si–O": 1.61, "Yb–O": 2.18, "Sr–O": 2.52}, "neighbours": {"Sr": "8 O (6 at 2.52 to 2.76 and 2 at 3.19 Å) [2 more O at 3.58 Å]", "Yb1 and Yb2": "6 O at 2.18 to 2.34 Å", "Si1, Si2 and Si3": "4 O at 1.61 to 1.68 Å [SiO₄ tetrahedron, angles 103 to 115°]", "O1": "2 Si at 1.63 Å (180° apart)", "O2 and O3": "1 Si at 1.62 Å, 2 Yb at 2.27 to 2.34 Å and 1 Sr at 2.68 to 2.76 Å", "O4": "2 Si at 1.64 and 1.68 Å (134° apart) and 1 Sr at 3.19 Å", "O5 and O9": "1 Si at 1.61 Å, 1 Yb at 2.18 Å and 1 Sr at 2.52 to 2.65 Å", "O6, O7, O8 and O10": "1 Si at 1.62 to 1.64 Å and 2 Yb at 2.19 to 2.31 Å"}, "shortest_distances_of_other_pairs_Å": {"Si–Si": 3.05, "Sr–Si": 3.29, "Yb–Si": 3.35, "Yb–Yb": 3.4, "Sr–Yb": 3.77}, "lowest_mixture_of_other_formulas": [{"formula": "Yb2Si2O7", "space_group": "C2/m", "share_of_atoms": 0.815, "formation_energy_eV_per_atom": -3.295, "structure_is_from": "the Materials Project"}, {"formula": "SrSiO3", "space_group": "C2/c", "share_of_atoms": 0.185, "formation_energy_eV_per_atom": -3.271, "structure_is_from": "the Materials Project"}], "energy_above_that_mixture_meV_per_atom": 1}, "structure": {"cell": {"a": 5.475, "b": 19.483, "c": 6.79, "beta": 106.48}, "sites": [["Sr", "2e", 0.2476, 0.25, 0.2725], ["Yb", "4f", 0.3009, 0.0398, 0.615], ["Yb", "4f", 0.35, 0.6587, 0.0259], ["Si", "2e", 0.0686, 0.25, 0.7669], ["Si", "4f", 0.1981, 0.0619, 0.0956], ["Si", "4f", 0.2301, 0.6354, 0.5034], ["O", "2a", 0, 0, 0], ["O", "2e", 0.3602, 0.25, 0.9129], ["O", "2e", 0.8694, 0.25, 0.9045], ["O", "4f", 0.0238, 0.1832, 0.6141], ["O", "4f", 0.0461, 0.131, 0.1177], ["O", "4f", 0.1027, 0.5621, 0.5297], ["O", "4f", 0.3701, 0.0744, 0.937], ["O", "4f", 0.3779, 0.034, 0.3143], ["O", "4f", 0.3768, 0.6734, 0.7142], ["O", "4f", 0.4137, 0.6291, 0.3521]], "relaxed_in": "r²SCAN", "before_relaxation": {"source": "a calculated one from the Materials Project", "space_group": "P2_1/m", "cell": {"a": 5.638, "b": 19.802, "c": 6.99, "beta": 106.22}, "sites": [["Sr", "2e", 0.2426, 0.25, 0.2506], ["Yb", "4f", 0.2983, 0.0431, 0.6125], ["Yb", "4f", 0.357, 0.6621, 0.032], ["Si", "2e", 0.074, 0.25, 0.7705], ["Si", "4f", 0.1997, 0.0601, 0.0948], ["Si", "4f", 0.2285, 0.6391, 0.4993], ["O", "2a", 0, 0, 0], ["O", "2e", 0.3559, 0.25, 0.9102], ["O", "2e", 0.8877, 0.25, 0.9118], ["O", "4f", 0.0237, 0.1843, 0.6151], ["O", "4f", 0.0544, 0.1291, 0.1287], ["O", "4f", 0.1185, 0.5664, 0.5464], ["O", "4f", 0.3543, 0.0778, 0.9379], ["O", "4f", 0.3666, 0.0295, 0.3047], ["O", "4f", 0.368, 0.6797, 0.7042], ["O", "4f", 0.4073, 0.6295, 0.3553]]}}, "notes_on_the_results": {"notes": ["The lowest orders that were compared lie within 1 meV per magnetic atom of each other, so in this method the crystal would order only below about 10 K, if at all, unless other pairs of spins couple more strongly.", "Through its 8 O, Sr shares edges with 4 Yb and 2 Si, and corners with 6 Si. Through its 6 O, Yb1 shares edges with 3 Yb, and corners with 6 Si. Through its 6 O, Yb2 shares edges with 2 Sr and 2 Yb, and corners with 6 Si. Through its 4 O, Si1 shares edges with 2 Sr, and corners with 4 Yb and 2 Si (Si–O–Si 134°). Through its 4 O, Si2 shares corners with 1 Sr, 5 Yb and 1 Si (Si–O–Si 180°). Through its 4 O, Si3 shares corners with 2 Sr, 5 Yb and 1 Si (Si–O–Si 134°).", "The relaxed crystal is itself among the listed phases, one from the Materials Project, and the Materials Project or the COD lists a sample in its space group.", "The magnetic order is undecided, since the lowest states are too close to rank with confidence.", "The band gap is indirect, from the zone-boundary point k = (0.5, 0, 0) to the zone-boundary point k = (0, 0, 0.5). The least direct gap lies at the zone-boundary point k = (0.5, 0, 0). Here k is in the reciprocal axes of the conventional cell.", "Its band edges weren't searched for again with spin–orbit coupling, so its gap with that may be too wide."]}, "run_times": {"relaxation_and_ground_state": ["The learned potential PET-MAD, first guess at the structure, which DFT may not use (54 atoms): 20 s on 4 vCPUs (AMD EPYC).", "Our DFT code, r²SCAN single point, 63 runs: from 17 s (54 atoms, 24 k-points, light settings) to 4.3 min (54 atoms, 60 k-points, spin-polarised) on 16 vCPUs, summing to 88 min.", "Our DFT code, r²SCAN relaxation (54 atoms, 24 k-points, spin-polarised, 7 steps): 1.8 min on 16 vCPUs (AMD EPYC).", "Our DFT code, r²SCAN single point with band energies, 3 runs (54 atoms, spin-polarised): from 67 s (20 k-points, bands at 13 k-points) to 4.6 min (60 k-points, bands at 80 k-points) on 16 vCPUs (AMD EPYC), summing to 8.8 min.", "Our DFT code, r²SCAN+SOC single point with band energies (54 atoms, 20 k-points, bands at 13 k-points): 3.6 min on 16 vCPUs (AMD EPYC).", "Together these used 27 vCPU-hours."]}}